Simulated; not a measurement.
{"formula": "GeS2", "space_group": "Fdd2", "property": "point defect", "of": {"defect": "F on S's site", "site": ["S", "16b", 0.0908, 0.2712, 0.4115]}, "method": {"name": "HSE06 supercell at one k-point, with the atoms held where r²SCAN+rVV10 left them after a search in PBEsol, and corrected for its size", "program": "VASP 6.6.1, with our DFT code for the band gap and the permittivities, and pydefect 0.10.1 for the correction"}, "notes": ["Charges from +1 to −1 were calculated, in a supercell of 54 atoms whose images lie 11.8 Å apart. There, at one mean-value k-point, away from Γ, VASP relaxed 13 defect structures with PBEsol, and then, with r²SCAN+rVV10, the best at each charge that the defect held. A relaxation stops, often at its first step in the second functional, once it is predicted to gain under 4 meV more in the first or 8 meV in the second, and that gain is counted. One that runs out of steps may have up to 50 meV left. The size correction (after Kumagai and Oba) uses a static permittivity of 5.3 to 8.5 by axis. Of three sites it is on the one that is lowest at a charge of +1, by 0.03 and 0.16 eV in PBEsol. Its other charges were started only there, and on another site its levels may differ.", "Only the nearest neighbours are listed, so longer bonds may be left out.", "The remaining notes are on the crystal's structure and ground state.", "The gap in r²SCAN+rVV10 is typically 20 to 30% too narrow, by our tests."], "caution": "Some of these results are doubtful; see the notes after them.", "structure": {"cell": {"a": 11.762, "b": 22.524, "c": 6.885}, "sites": [["Ge", "8a", 0, 0, 0], ["Ge", "16b", 0.1243, 0.1124, 0.2664], ["S", "16b", 0.0497, 0.4258, 0.3032], ["S", "16b", 0.0595, 0.3716, 0.8175], ["S", "16b", 0.0908, 0.2712, 0.4115]], "relaxed_in": "r²SCAN+rVV10", "starting_structure": "a calculated one from the Materials Project"}, "values": {"host_band_gap_eV": 3.53, "stable_charges": [1, 0, -1], "transition_levels": [{"charges": "+1/0", "above_valence_band_eV": 1.88, "below_conduction_band_eV": 1.64}, {"charges": "0/-1", "above_valence_band_eV": 2.29, "below_conduction_band_eV": 1.24}]}, "ground_state": {"method": "r²SCAN+rVV10", "program": "our DFT code", "energy_above_hull_meV_per_atom": 6, "magnetic_order": "none"}, "notes_on_the_results": {"notes": ["VASP then ran HSE06 on three of the defect's structures and on the perfect cell, with the atoms held. Those are the states that were stable in r²SCAN or might become so, and the hybrid hasn't tested any other charge. The valence-band top is the perfect cell's highest level, moved by r²SCAN's step from its k-point to the true top, and the gap of 3.5 eV is HSE06's by our DFT code.", "As the Fermi level rises through the gap, the defect's charge goes from +1 to 0, then −1. (+1/0) lies 1.88 eV above the valence-band top and 1.64 eV below the conduction-band bottom. (0/−1) lies 2.29 eV above the valence-band top and 1.24 eV below the conduction-band bottom.", "Counting from the valence-band top, the study from r²SCAN+rVV10's energies, in the same gap, has (+1/0) at 1.79 eV; (0/−1) at 2.21 eV.", "At a charge of +1, it has 2 Ge at 1.95 to 2.00 Å, where S had 2 Ge at 2.22 Å, and lies 0.8 Å off the site. At a charge of 0, with one unpaired electron and 63% of the atoms' spin on one Ge and one S, it has 1 Ge at 1.77 Å, where S had 2 Ge at 2.22 Å (of which 1 Ge is now 2.67 Å away), and lies 0.5 Å off the site, and one S atom has moved 0.7 Å away from the defect's site. At a charge of −1, it has 1 Ge at 1.78 Å, where S had 2 Ge at 2.22 Å (of which 1 Ge is now 2.57 Å away), and lies 1.0 Å off the site, and one Ge atom has moved 0.7 Å off its site.", "At a charge of −1 at least one starting structure didn't settle, or rearranged the whole cell, and is left out.", "HSE06 often makes so wide a gap too narrow, by a few tenths of an eV or, in the widest, by over 2 eV, so levels may lie further from one edge or both than is given, and one just inside the true gap may be missed.", "The remaining notes are on the crystal's structure and ground state.", "The crystal's relaxation began in space group Pc with 36 atoms in the primitive cell, and ended within 0.03 Å of the higher symmetry of space group Fdd2.", "The crystal lies 6 meV per atom above another structure of this formula, a measured one (COD 1528803) in space group I-42d."], "on_the_method": {"known_error": "Twenty donors' levels were 0.13 eV from measured ones on average, but the eight deeper than 0.1 eV were 0.3 off and the worst 1.2."}}, "run_times": {"this_property": ["Our DFT code, r²SCAN single point, 2 runs (18 atoms): 14 s (20 k-points) and 30 s (96 k-points) on 4 vCPUs (AMD EPYC).", "Our DFT code, r²SCAN single point with band energies, 2 runs (18 atoms, 20 k-points): 13 s (bands at 37 k-points) and 17 s (bands at 55 k-points) on 16 vCPUs (AMD EPYC).", "Our DFT code, r²SCAN single point with band energies (18 atoms, 20 k-points, bands at 20 k-points): 24 s on 4 vCPUs (AMD EPYC).", "Our DFT code, HSE06 single point with band energies (18 atoms, 20 k-points, bands at 6 k-points): 32 min on 16 vCPUs (AMD EPYC).", "Our DFT code, r²SCAN single point with band energies (18 atoms, 63 k-points, bands at 4 k-points): 20 s on 4 vCPUs (AMD EPYC).", "Our DFT code, r²SCAN DFPT Γ-point phonons, permittivity and Born charges with their ground state (18 atoms, 32 k-points, further k-points of its own for the field's response): 71 s on 16 vCPUs (AMD EPYC).", "pydefect, finite-size charge corrections, 14 runs: 2 to 3 s each on 4 vCPUs, summing to 29 s.", "Its runs, timed or not, include those on the perfect crystal, and the semilocal search for the defect's structures."]}}